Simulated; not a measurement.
{"film": "amorphous Ga–Zn oxide (Ga:Zn = 1:2)", "defect": "an oxygen vacancy", "method": "Plane-wave PAW DFT in VASP 6.6.1, with the potentials In_d, Ga_d_GW, Zn, O and H, at 450 eV, in a periodic amorphous cell of about 72 metal atoms, made self-consistent at the one k-point (¼, ¼, ¼). Each run begins with a rough one in PBEsol, which in a charged cell gives a BRMIX warning, as it starts from neutral atoms. Every run is a single point at a structure that r²SCAN relaxed in our DFT code, in a cell that a learned potential had quenched. A defect's structure is a minimum from a search about one site. It needn't be the lowest there, nor its charge the stable one. The cell has one defect for about 100 O, and a uniform background cancels any charge. Its O are matched to the perfect film's by the least movement, which also names any vacant site, and a distance from the defect is from the nearest of that site and its H. The O K edge is the absorption of X-rays by one O's 1s electron, in the dipole approximation, as the mean of three polarisations. The cell is made self-consistent, without spin, with a whole 1s electron or half of one taken from that O and from the cell, in the meta-GGA r²SCAN or LAK. With that density held, the empty levels are found at four special k-points. A line's energy is its level, plus the cost in total energy of the whole hole in the same functional, plus one constant for each method, which puts crystalline ZnO's highest peak at 537.6 eV, the median of seven published spectra, which span 1.1 eV. Lines are Gaussians, 1 eV wide at half height, and there are no vibrations or excitations of a second electron. Everything is for 528 to 548 eV. The edge is where the cross-section first reaches 0.25 Mb, the mean energy is weighted by it, and a peak is a maximum that stands out by 3% of the highest. An initial-state shift is the depth of r²SCAN's 1s level with no hole, less the mean in the perfect cell. For that, the levels of the half of the atoms that lie furthest from the defect are aligned with the perfect cell's. The O is the hydroxyl's, or at a vacancy the one within 4 Å whose level the vacancy changes most, up or down. It's compared with the O at the same site of the perfect film. A film's spectrum would be the mean over all its O. In, Ga and Zn count as bonded to O within 2.65, 2.35 and 2.5 Å, and to H within 2.45, 2.2 and 2.25, and H to O within 1.3.", "film's_making": "The film is modelled by 7 cubic, periodic and stoichiometric cells of 156 atoms, with no surface and no hydrogen of their own. A learned potential cooled each from a melt, at 30 K/ps from 1,900 to 700 K, at no pressure. Most compositions were cooled more slowly, but those like this one then tend to crystallise. 1 more of this film's cells was dropped for beginning to crystallise. r²SCAN relaxed the cells to zero pressure, though a cube keeps a shear stress of about 1 GPa, and aged them: it put a vacancy (neutral, and +2) or a proton at each O, or a hydride beside each metal atom, relaxed, undid that and relaxed again, and kept any form that was over 0.04 eV lower with no O–O or metal–metal bond. A wider search can still find lower ones. A sputtered or ALD film isn't made so, and its structure may differ.", "known_errors": "At three sites in r²SCAN with a whole hole, a 3×3×3 mesh in place of the four k-points changed the cross-section by 1% on average, and moved the edge and peaks by at most 0.1 eV, though a faint peak can come or go. No larger cell was tried, and no second code has repeated a spectrum.", "lab_check": "Six measured peaks of crystalline β-Ga₂O₃, In₂O₃ and Mg(OH)₂ were compared with our nearest ones. On the scale that we had fixed beforehand, from the highest peaks of ZnO and MgO, r²SCAN's with a whole hole were 1.0 eV off on average, or 30% of the peaks' spacing, which misses our bar of 15%. That matched different peaks of MgO, so after seeing the spectra we set the scale here on ZnO alone. On it the miss is 0.5 eV (15%) with a whole hole in either functional, which is no fresh test. Half a hole does as well on the oxides, but gives no separate first peak in the hydroxide. The heights weren't checked, and we found no measured spectrum of a film like these or of a defect.", "series": "O K edges: oxygen vacancies in amorphous Ga–Zn oxide (Ga:Zn = 1:2)", "cell": {"name": "cell 3, site 96", "atoms_with_no_defect": "Ga24 Zn48 O84", "side_Å": 12.61, "film's_density_g/cm³": 5.14}, "charge": "0", "metals_about_the_vacant_site_in_the_perfect_film": "GaZn3", "atoms_within_4_Å_of_the_defect_or_described_below,_by_their_numbers_in_this_cell,_xyz_in_Å": "the vacant site: 0.00 0.00 0.00; Zn 37: -0.21 -0.88 1.08; Zn 35: -1.69 0.47 -0.41; Zn 56: 0.02 1.62 0.86; O 126: 0.28 -2.71 0.66; O 122: -1.60 2.40 0.02; O 89: 1.14 -0.31 -2.64; O 78: -1.93 -0.26 -2.18; O 115: 0.29 -0.82 2.97; O 97: -2.37 -1.99 0.61; O 81: 1.59 2.70 0.34; Ga 8: -0.52 -1.13 -2.93; Zn 27: 2.61 -0.91 -1.64; O 136: 0.10 -2.81 -2.30; O 105: 0.35 2.40 2.72; Zn 55: -1.38 -3.42 -0.32; Zn 33: 1.45 -3.39 -0.66; Zn 46: 3.31 1.78 0.40; O 140: -3.76 0.49 -0.14; Zn 60: 1.10 0.68 3.61; O 132: 3.58 0.75 -1.24", "about_this_form": ["The film doesn't go back once this defect is undone, so its changes include a lasting rearrangement."], "O": "atom 78", "is": "the most changed O within 4 Å", "neighbours_(and_how_many_O_each_metal_has)": "Ga at 1.83 Å (5 O), Zn at 1.92 Å (4 O), Zn at 1.93 Å (3 O)", "from_the_defect_Å": 2.93, "in_the_perfect_film": "Ga at 1.83 Å (4 O), Zn at 1.90 Å (4 O), Zn at 1.96 Å (5 O)", "moved_from_there_Å": 0.4, "initial-state_shift_in_r²SCAN_eV": 0.15, "of_which_the_change_from_the_perfect_film_eV": 0.42, "absorption_in_the_perfect_film": {"cross-section_in_Mb_at_every_0.5_eV_from_528_eV": {"r²SCAN, whole hole": "0.00 0.00 0.00 0.00 0.00 0.01 0.03 0.10 0.22 0.39 0.60 0.78 0.94 1.13 1.19 1.09 1.11 1.11 0.88 0.61 0.51 0.44 0.36 0.31 0.31 0.36 0.41 0.46 0.50 0.52 0.47 0.39 0.39 0.41 0.37 0.35 0.33 0.33 0.32 0.31 0.31", "r²SCAN, half a hole": "0.00 0.00 0.00 0.00 0.00 0.02 0.05 0.13 0.23 0.34 0.46 0.57 0.74 1.01 1.17 1.27 1.33 1.39 1.23 0.96 0.80 0.61 0.48 0.40 0.40 0.45 0.52 0.59 0.64 0.63 0.53 0.49 0.50 0.46 0.43 0.40 0.38 0.36 0.34 0.34 0.35", "LAK, whole hole": "0.00 0.00 0.00 0.00 0.00 0.01 0.04 0.11 0.24 0.43 0.65 0.81 0.96 1.14 1.14 1.07 1.07 1.01 0.81 0.59 0.50 0.41 0.33 0.30 0.31 0.36 0.39 0.43 0.49 0.51 0.46 0.38 0.39 0.40 0.37 0.34 0.33 0.32 0.31 0.30 0.31"}, "peaks_in_eV_(and_Mb)": {"r²SCAN, whole hole": "534.8 (1.20), 536.3 (1.13), 542.4 (0.52)", "r²SCAN, half a hole": "536.5 (1.39), 542.1 (0.65)", "LAK, whole hole": "534.7 (1.17), 542.4 (0.51), 544.4 (0.41)"}, "edge_eV": {"r²SCAN, whole hole": 532.09, "r²SCAN, half a hole": 532.1, "LAK, whole hole": 532.02}, "mean_energy_eV": {"r²SCAN, whole hole": 538.41, "r²SCAN, half a hole": 538.71, "LAK, whole hole": 538.33}}, "absorption_with_the_defect": {"cross-section_in_Mb_at_every_0.5_eV_from_528_eV": {"r²SCAN, whole hole": "0.00 0.00 0.00 0.00 0.00 0.00 0.01 0.06 0.14 0.25 0.46 0.74 0.92 1.00 1.10 1.13 1.15 1.13 0.99 0.82 0.71 0.64 0.59 0.50 0.45 0.43 0.42 0.37 0.31 0.30 0.31 0.32 0.35 0.38 0.36 0.33 0.32 0.31 0.32 0.34 0.35", "r²SCAN, half a hole": "0.00 0.00 0.00 0.00 0.00 0.01 0.04 0.09 0.15 0.26 0.45 0.62 0.73 0.88 0.99 1.13 1.31 1.35 1.27 1.09 0.97 0.92 0.82 0.67 0.60 0.62 0.58 0.46 0.39 0.37 0.37 0.41 0.45 0.43 0.39 0.37 0.34 0.35 0.37 0.38 0.37", "LAK, whole hole": "0.00 0.00 0.00 0.00 0.00 0.00 0.02 0.08 0.15 0.27 0.51 0.77 0.91 0.99 1.10 1.10 1.09 1.06 0.92 0.78 0.69 0.62 0.54 0.46 0.43 0.42 0.40 0.35 0.31 0.30 0.30 0.31 0.34 0.36 0.35 0.33 0.32 0.30 0.31 0.33 0.34"}, "peaks_in_eV_(and_Mb)": {"r²SCAN, whole hole": "536.2 (1.15), 544.6 (0.38)", "r²SCAN, half a hole": "536.4 (1.35), 544.1 (0.45)", "LAK, whole hole": "535.2 (1.11), 544.5 (0.36)"}, "edge_eV": {"r²SCAN, whole hole": 532.51, "r²SCAN, half a hole": 532.46, "LAK, whole hole": 532.43}, "mean_energy_eV": {"r²SCAN, whole hole": 538.42, "r²SCAN, half a hole": 538.71, "LAK, whole hole": 538.37}}, "change_from_the_perfect_film_eV": {"edge": {"r²SCAN, whole hole": 0.42, "r²SCAN, half a hole": 0.36, "LAK, whole hole": 0.41}, "mean energy": {"r²SCAN, whole hole": 0.02, "r²SCAN, half a hole": 0.0, "LAK, whole hole": 0.03}}, "run_times": ["r²SCAN ground state, with core levels and field gradients, in VASP, 2 runs (155 to 156 atoms): 485 to 500 s each on 16 vCPUs (AMD EPYC, Intel Xeon).", "r²SCAN single point with a core hole, and its absorption at that density, in VASP, 2 runs (155 to 156 atoms): 1,711 to 1,755 s each on 16 vCPUs (AMD EPYC, Intel Xeon).", "r²SCAN single point with half a core hole, and its absorption at that density, in VASP, 2 runs (155 to 156 atoms): 1,665 to 1,945 s each on 16 vCPUs (AMD EPYC).", "LAK single point with a core hole, and its absorption at that density, in VASP, 2 runs (155 to 156 atoms): 1,789 to 2,123 s each on 16 vCPUs (AMD EPYC).", "LAK ground state, with core levels and field gradients, in VASP, 2 runs (155 to 156 atoms): 525 to 611 s each on 16 vCPUs (AMD EPYC, Intel Xeon)."]}